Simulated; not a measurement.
{"formula": "SrRh6SiAs3", "space_group": "P-6m2", "property": "phonon-limited electrical resistivity", "method": {"name": "Harmonic phonons and their coupling to the electrons by linear response in r²SCAN, without spin–orbit coupling, and then the Boltzmann equation, whose result our own script scales to the converged plasma energy", "program": "dft", "known_error": "In our tests it gave 0.35 to 1.6 times the measured resistivities of 37 compounds, and typically 0.85 times."}, "notes": ["The mesh of phonons stands for a supercell 11 Å wide. The electrons' smearing of 0.4 eV, with which the phonons were calculated, can hide a weak charge-density wave. For the sums over the Fermi surface, the phonons and their coupling were interpolated onto a much denser mesh.", "The resistivity that is given without an axis is the inverse of the conductivity's mean over directions, the mean free path is a mean too, and the plasma energy a root mean square.", "In our tests on 20 superconductors, λ in r²SCAN was typically 1.5 times the value inferred from experiment."], "caution": "Some of these results are doubtful; see the notes after them.", "values": {"resistivity_300K_microohm_cm": 33, "resistivity_by_axis_300K_microohm_cm": {"a": 31, "c": 40}, "resistivity_rise_300K_percent_per_K": 0.37, "resistivity_77K_microohm_cm": 4.9, "resistivity_of_8nm_wire_along_best_of_three_axes_300K_microohm_cm": 50, "current_weighted_mean_free_path_300K_nm": 5.6, "drude_lifetime_300K_fs": 13, "electronic_thermal_conductivity_by_wiedemann_franz_300K_W_per_m_K": 22, "plasma_energy_eV": 3.4, "plasma_energy_by_axis_eV": {"a": 3.5, "c": 3.2}, "root_mean_square_fermi_speed_1e6_m_per_s": 0.38, "states_of_both_spins_at_fermi_level_per_eV_per_atom": 0.47, "electron_phonon_coupling_lambda": 0.37, "transport_electron_phonon_coupling": 0.36, "phonon_energy_below_which_half_of_the_transport_coupling_lies_meV": 18, "phonon_energy_below_which_half_of_the_resistivity_at_77K_lies_meV": 16}, "structure": {"cell": {"a": 7.194, "c": 3.801}, "sites": [["Sr", "1a", 0, 0, 0], ["Rh", "3j", 0.5324, 0.4676, 0], ["Rh", "3k", 0.2051, 0.7949, 0.5], ["Si", "1c", "1/3", "2/3", 0], ["As", "3k", 0.8085, 0.1915, 0.5]], "relaxed_in": "r²SCAN", "starting_structure": "a calculated one from the Open Quantum Materials Database"}, "ground_state": {"method": "r²SCAN", "program": "dft", "energy_above_hull_meV_per_atom": 0, "magnetic_order": "none"}, "notes_on_the_results": {"notes": ["The density of states is averaged over much less than 0.1 eV, and a mean over that range differs from it.", "In μΩ cm, the resistivity is 1207 times the transport coupling, λ_tr, over the square of the plasma energy in eV, times 0.95 for how fully 300 K excites the phonons, and times 0.94 for the rest: the current favours the states that scatter least, and the bands change within kT of the Fermi level. The rise with temperature and the value at 77 K are by Ziman's formula, which at 77 K lay 10 to 80% above the full Boltzmann equation in our tests.", "The wire is a square one along a, the best of three directions at right angles, whose walls scatter every electron diffusely. Wires in other directions may differ: in our two tests on cubic metals, they gave up to 7% more in NiAl, and about twice as much in ReO₃.", "The mean free path isn't scaled to the converged plasma energy, and its convergence with the mesh for the Fermi surface wasn't checked. With an eighth of the points on the mesh for the Fermi surface, the resistivity comes out within 1%, and the wire's differs by under 1%. The full mesh's density of states is within 3% of the converged one. The phonons' own mesh wasn't refined. At q = (0, 0, 0.5) and q = (0.5, 0, 0.5) in the reciprocal axes of the cell that is given, where a distortion would double the primitive cell, the phonons are merely interpolated, so an instability there could be missed."]}, "run_times": {"this_property": ["r²SCAN single point, 2 runs (11 atoms): 15 s (96 k-points) and 34 s (637 k-points) on 4 vCPUs (Intel Xeon).", "r²SCAN relaxation (11 atoms, 270 k-points, 3 steps): 14 s on 16 vCPUs (Intel Xeon).", "r²SCAN DFPT electron–phonon coupling with its ground state, Boltzmann resistivity and Eliashberg equations (11 atoms, 324 k-points, 12-point q-mesh, 6,144-point fine k- and q-mesh): 7.1 min on 60 vCPUs (AMD EPYC).", "Together these used 7.2 vCPU-hours."]}}